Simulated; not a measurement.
{"material": "amorphous Al₅₆Si₄₄ oxynitride with 44% N", "nominal_atomic_percent": {"Al": 23.24, "N": 25.74, "O": 32.76, "Si": 18.26}, "how_its_cells_were_made": "The learned potential PET-MAD-S 1.6 cooled 6 melts of about 100 atoms (starting temperature 3600 to 4200 K) at 80 to 91 K/ps, with its pressure corrected to DFT's, to 45% of their starting temperature, and then to 300 K in a few ps. VASP, in r²SCAN+rVV10 without spin, then relaxed each glass's atoms and volume at 0 K. Springs kept the hot anions from pairing. So fast a quench leaves more disorder than a real glass has, and the composition may really crystallise or unmix.", "cells": 6, "density": {"method": "The volume that VASP's r²SCAN+rVV10 gave after the learned potential's quench.", "known_error": "It was 4% from the measured density (root mean square) in 45 oxide glasses and dense films.", "g_per_cm3": 3.01}, "thermal_conductivity": {"method": "Calculated by the harmonic theory of Allen and Feldman, in r²SCAN+rVV10 without spin, by our plane-wave PAW DFT code. That relaxed each cell's atoms again at its volume, to 0.003 eV/Å, and found its force constants by perturbation theory, at 500 eV and Γ. They were interpolated to 4×4×4 wavevectors, with the long-ranged forces of the Born charges. A mode's diffusivity sums its couplings to the others by the heat flux, and we gave that sum's delta function a Gaussian's standard deviation of 1.6 to 1.7 meV, which is four spacings of the lower half of the modes. The modes have Bose–Einstein statistics, and the structure is frozen at every temperature. Anharmonicity, the long free paths of sound waves, any electrons' heat and a film's interfaces are left out.", "known_error": "It usually reads low, and it failed its check on films. For about 55 bulk oxide glasses at room temperature, it gave a median 0.8 of the measured value, and 0.65 to 1.1 for eight in ten. About a quarter of those were measured as diffusivities, which we multiplied by our own heat capacities. For 19 oxide and nitride films the median was 0.8 too, but that range was 0.5 to 1.6, and it predicted the changes between one laboratory's films no better than assuming none. In–Zn and In–Ga–Zn oxides read 0.45 to 0.75, and no oxide of Hf or Zr could be checked. Other temperatures are nearly unchecked, and the cold values can be much lower still, as Si₃N₄'s was at 100 K.", "numerical_tests": "In tests on three to fourteen oxide cells each, other k-points, a higher cutoff or HSE06 moved the value at 300 K by under 2%. Twice the atoms moved Al₂O₃'s by 2%, and SiO₂'s by −1 ± 8%. VASP's force constants, with our own sum, agreed within 3% in two cells.", "cautions": ["Some of these results are doubtful; see the notes after them."], "at_300_k_w_per_m_k": 1.34, "its_standard_error_over_the_cells": 0.01, "by_cell_at_300_k_w_per_m_k": {"1": 1.37, "2": 1.33, "3": 1.37, "4": 1.33, "5": 1.29, "6": 1.37}, "thermal_diffusivity_at_300_k_mm2_per_s": 0.602, "by_temperature_w_per_m_k": {"100 K": 0.51, "150 K": 0.812, "200 K": 1.04, "250 K": 1.22, "300 K": 1.34, "400 K": 1.51, "500 K": 1.61, "600 K": 1.67}, "notes_on_the_results": {"cautions": ["In every cell, halving or doubling the Gaussian changes the value at 100 K by 11 to 14%."]}}, "minimum_thermal_conductivity": {"method": "Cahill and Pohl's formula, for comparison, with the speeds of sound from Voigt's averages of VASP's r²SCAN+rVV10 elastic constants. For those a learned potential proposed how the ions follow a strain.", "known_error": "For about 75 oxides and nitrides, the value at 300 K was a median 1.0 times the measured one, and 0.7 to 1.6 for eight in ten. Such cells' Young's moduli average about a fifth under the measured ones, so the speeds are probably a tenth low.", "longitudinal_and_transverse_speeds_km_per_s": [8.62, 4.88], "at_300_k_w_per_m_k": 1.5, "at_high_temperature_w_per_m_k": 2.0}, "thermodynamics": {"method": "Our harmonic sums over the same r²SCAN+rVV10 modes of our DFT code, at constant volume.", "known_error": "They weren't checked against measurements. They leave out anharmonicity, expansion, the glass transition and the configurational entropy.", "heat_capacity_j_per_g_k": {"100 K": 0.2, "150 K": 0.364, "200 K": 0.512, "250 K": 0.639, "300 K": 0.742, "400 K": 0.892, "500 K": 0.988, "600 K": 1.05}, "vibrational_entropy_at_300_k_j_per_k_and_mole_of_atoms": 11.9, "zero_point_energy_mev_per_atom": 100.0}, "vibrations": {"method": "Our sums over the same harmonic r²SCAN+rVV10 modes and Allen–Feldman diffusivities of our DFT code, with the cells pooled. A participation ratio is 1 where all atoms share a mode's energy equally.", "known_error": "They weren't checked against measurements. In four cells of various glasses, VASP's wavenumbers agreed within about 5 cm⁻¹ (root mean square). So small a cell describes the lowest band poorly, and overstates a localised mode's participation ratio.", "columns": ["per cent of the modes", "their mean diffusivity in mm²/s", "per cent of the conductivity at 300 K", "their mean participation ratio at Γ", "per cent of the infrared intensity at Γ, by the Born charges of every cell"], "by_wavenumber_per_cm": {"0 to 100": [1.6, 1.827, 7.9, 0.23, 0.2], "100 to 200": [9.1, 0.87, 20.9, 0.47, 1.2], "200 to 300": [13.5, 0.709, 23.4, 0.47, 2.8], "300 to 400": [14.0, 0.632, 19.4, 0.48, 5.0], "400 to 500": [11.9, 0.516, 11.7, 0.47, 8.7], "500 to 600": [10.5, 0.433, 7.3, 0.42, 10.7], "600 to 700": [10.1, 0.338, 4.4, 0.38, 14.0], "700 to 800": [8.2, 0.246, 2.1, 0.27, 15.9], "800 to 900": [7.4, 0.205, 1.2, 0.19, 15.7], "900 to 1000": [6.3, 0.214, 0.8, 0.16, 12.4], "1000 to 1100": [5.1, 0.247, 0.6, 0.12, 9.6], "1100 to 1200": [2.0, 0.177, 0.1, 0.05, 3.5], "1200 to 1300": [0.2, 0.04, 0.0, 0.02, 0.3]}}, "dielectric_response": {"method": "Perturbation theory in r²SCAN+rVV10 by our DFT code, on a shifted 2×2×2 mesh, with the ions' part from the harmonic modes at Γ. One soft mode can dominate that part in a cell, so these are medians over every cell.", "known_error": "These weren't themselves checked against measurements. In 356 oxide cells both constants were a median 2% above those of a method in VASP, whose static constant erred by about 25% against measured oxides. That one was 1.6 to 1.8 times too high for five of nine films with much La or Zr, and only 0.4 to 0.6 of the four highest measured constants, those of Nb₂O₅, SrTa₂O₆, LaLuO₃ and a bismuth borate.", "electronic_dielectric_constant": 3.29, "static_dielectric_constant": 8.21, "mean_born_charges_e": {"Al": 2.77, "N": -2.26, "O": -1.95, "Si": 3.16}}, "run_times": ["r²SCAN+rVV10 relaxation, perturbation theory with a field and Allen–Feldman sums in our DFT code, 6 runs (99 to 101 atoms): 317 to 368 s each on 16 vCPUs (AMD EPYC)."]}